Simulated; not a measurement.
{"formula": "MnSnO4", "space_group": "I-4m2", "property": "optical response and colour of a metal", "method": {"name": "r²SCAN+U (U = 1.7 eV on Mn)", "program": "dft", "known_error": "In our tests on 21 metals, its reflectance near 633 nm missed the measured one by 4 percentage points in the median, but by 19 to 28 in copper, TiN and AuAl₂, and in an earlier test by 38 in VN."}, "notes": ["The spectrum is that of independent particles, without local fields or spin–orbit coupling. The free electrons' damping isn't calculated, but taken as 0.1 eV. The transitions between bands are smeared by 0.1 eV, and their lifetimes, which would smooth peaks and dips, are left out.", "A reflectance is a flat surface's at normal incidence, and the colour is that of its mirror reflection in daylight. They and ε are means over polarisations. The film is free-standing and has that mean ε, and the sunlight is AM1.5G. The sphere is far smaller than the wavelength, and a value for a range is a mean over photon energy. The dip is the lowest clear local minimum from 390 to 750 nm, and its place is only rough.", "These are the figures of the magnetic order that is given, and can change much with that order. The plasma energy and colour can be far off if the moments are false.", "The remaining notes are on the crystal's structure and ground state.", "r²SCAN+U can choose the wrong magnetic order, or give one to a crystal that really has none."], "caution": "Some of these results are doubtful; see the notes after them.", "structure": {"cell": {"a": 3.843, "c": 9.793}, "sites": [["Mn", "2a", 0, 0, 0], ["Sn", "2c", 0, 0.5, 0.25], ["O", "4e", 0, 0, 0.1922], ["O", "4f", 0, 0.5, 0.0362]], "relaxed_in": "r²SCAN+U (U = 1.7 eV on Mn)", "starting_structure": "a calculated one from the Alexandria database"}, "values": {"unscreened_plasma_energy_of_free_electrons_eV": null, "polarisation_of_plasmon_and_onset": "none, as they are those of the mean ε", "lowest_plasmon_eV": null, "interband_onset_eV": null, "reflectance_percent": {"450 nm": 21, "550 nm": 15, "633 nm": 21, "650 nm": 25}, "permittivity_at_633_nm": {"ε1": 3.1, "ε2": 2.9}, "dip_in_reflectance": {"wavelength_nm": 560, "reflectance_percent": 14}, "interband_ε2": {"0.5 eV": 5.0, "0.75 eV": 4.4, "1 eV": 5.9, "1.25 eV": 4.0, "1.5 eV": 1.0, "2 eV": 2.5, "3 eV": 3.5, "5 eV": 3.7}, "colour_CIELAB": {"L*": 47, "a*": 10, "b*": -10, "C*": 14}, "sunlight_absorbed_by_an_opaque_piece_percent": 77, "daylight_through_a_10_nm_film_percent": 82, "width_of_hyperbolic_range_eV": 0.0, "absorption_of_a_small_sphere_in_water_um2_per_um3": {"400 to 700 nm": 7.2, "700 to 1350 nm": 4.5}, "mean_interband_ε2_from_800_to_2500_nm": 4.3}, "ground_state": {"method": "r²SCAN+U", "program": "dft", "energy_above_hull_meV_per_atom": 147, "magnetic_order": "ferromagnetic", "kind_of_order_is_decided_in_this_method": false}, "notes_on_the_results": {"notes": ["In this method it is a semimetal, whose few free carriers depend on how the Fermi level is smeared. Their plasma energy comes out about 0.3 eV (0.4 across c and 0.1 along c), which is too rough to count as a value, and the plasmon gets none either.", "Up to 8 eV, the mean ε₂ of the transitions between bands has local peaks of 6.8 at 1.1 eV, 6.2 at 1.8 eV, 6.0 at 3.8 eV and 4.4 at 5.7 eV. It is already over 1 at 0.3 eV, the lowest energy that is looked at, so no onset is given.", "At 633 nm, depending on the polarisation, it reflects 23% across c and 18% along c, a contrast of 5 points.", "Between 0.5 and 5 eV, a small sphere of it in water absorbs with its most prominent peak at 4.92 eV, where its cross-section for each volume is 50 μm² per μm³ and ε is 0.98 + 2.9i for the polarisation that absorbs most. The sphere's plasmon needs ε₁ near −3.5 and a small ε₂.", "The remaining notes are on the crystal's structure and ground state.", "The crystal lies 147 meV per atom above another structure of this formula, one from our own calculations in space group Pbcn.", "The magnetic order is undecided, since the lowest states are too close to rank with confidence.", "The crystal comes out as a metal with its U, which suits insulators: a U favours moments, and an order of charges or orbitals that would open a gap can be missed."]}, "run_times": {"this_property": ["r²SCAN+U single point with independent-particle optics (6 atoms, 2,304 k-points, 1,152-point k-mesh for the optics, 58 bands, k·p interpolation between the k-points, spin-polarised): 2.9 min on 4 vCPUs (Intel Xeon)."]}}